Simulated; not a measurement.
{"formula": "Nb3WMo", "space_group": "C2/m", "property": "optical response and colour of a metal", "method": {"name": "r²SCAN", "program": "dft", "known_error": "In our tests on 21 metals, its reflectance near 633 nm missed the measured one by 4 percentage points in the median, but by 19 to 28 in copper, TiN and AuAl₂, and in an earlier test by 38 in VN."}, "notes": ["The spectrum is that of independent particles, without local fields or spin–orbit coupling. The free electrons' damping isn't calculated, but taken as 0.1 eV. The transitions between bands are smeared by 0.1 eV, and their lifetimes, which would smooth peaks and dips, are left out.", "A reflectance is a flat surface's at normal incidence, and the colour is that of its mirror reflection in daylight. They and ε are means over polarisations. The film is free-standing and has that mean ε, and the sunlight is AM1.5G. The sphere is far smaller than the wavelength, and a value for a range is a mean over photon energy.", "The lowest plasmon is taken as the first energy at which ε₁ rises through zero with an ε₂ under 2, or under 5 if that zero is sharp. The strongest peak of energy loss can lie far higher. Over 8 eV ε₁ often grazes zero, so the plasmon can be many eV wide, and another zero could have counted. Its energy hasn't been tested against measurement."], "caution": "The crystal's structure or ground state is in some doubt; see the notes after the results.", "structure": {"cell": {"a": 10.246, "b": 3.223, "c": 10.289, "beta": 90.86}, "sites": [["Nb", "4i", 0.1449, 0, 0.4515], ["Nb", "4i", 0.2485, 0, 0.7494], ["Nb", "4i", 0.3537, 0, 0.0478], ["W", "4i", 0.0487, 0, 0.1534], ["Mo", "4i", 0.4517, 0, 0.347]], "relaxed_in": "r²SCAN", "starting_structure": "a calculated one from the Alexandria database"}, "values": {"unscreened_plasma_energy_of_free_electrons_eV": 7.07, "least_unscreened_plasma_energy_over_polarisations_eV": 6.58, "polarisation_of_plasmon_and_onset": "in the direction in which the crystal conducts best", "lowest_plasmon_eV": 14.03, "interband_onset_eV": null, "reflectance_percent": {"450 nm": 58, "550 nm": 57, "633 nm": 60, "650 nm": 60}, "permittivity_at_633_nm": {"ε1": -3.5, "ε2": 25}, "interband_ε2": {"0.5 eV": 71, "0.75 eV": 45, "1 eV": 32, "1.25 eV": 26, "1.5 eV": 25, "2 eV": 24, "3 eV": 21, "5 eV": 24}, "plasmonic_quality_−ε1/ε2_at_633_nm": 0.14, "colour_CIELAB": {"L*": 80, "a*": 2, "b*": 0, "C*": 2}, "sunlight_absorbed_by_an_opaque_piece_percent": 32, "daylight_through_a_10_nm_film_percent": 18, "width_of_hyperbolic_range_eV": 0.0, "absorption_of_a_small_sphere_in_water_um2_per_um3": {"400 to 700 nm": 11, "700 to 1350 nm": 4.1}, "mean_interband_ε2_from_800_to_2500_nm": 37}, "ground_state": {"method": "r²SCAN", "program": "dft", "energy_above_hull_meV_per_atom": 20, "magnetic_order": "none"}, "notes_on_the_results": {"notes": ["The free electrons' plasma energy is 7.07 eV (7.8 along b, 6.8 nearly perpendicular to the bc plane and 6.6 at 3° from c). The plasmon is given for light polarised in the direction in which the crystal conducts best. That polarisation's ε₁ first rises through zero at 2.19 eV, but with an ε₂ of 22 that is too damped to count as a plasmon. The lowest zero that is sharp, or has little loss, is the plasmon at 14.03 eV.", "Up to 8 eV, the mean ε₂ of the transitions between bands has a local peak of 24 at 4.9 eV. For light polarised in the direction in which the crystal conducts best, the ε₂ of the transitions between bands is already over 1 at 0.3 eV, the lowest energy that is looked at, so no onset is given. A clear window, in which it stays under 1 just above the plasmon, is looked for only where the plasmon lies under 5 eV.", "At 633 nm, depending on the polarisation, the reflectance runs from 58 to 61%, a contrast of 2 points by the unrounded values.", "The absorption of a small sphere of it in water has no strong, clear peak between 0.5 and 5 eV. The sphere's plasmon needs ε₁ near −3.5 and a small ε₂.", "From 2.20 eV to 2.72 eV, ε₁ is negative for one polarisation and positive for another, and that is the widest of several such stretches. But to count as hyperbolic it has to be larger in size than ε₂ in both, and no such range is 0.05 eV wide. Within that stretch it comes nearest at 2.38 eV, where ε is −2.0 + 23i at 42° from a and 0.96 + 24i along b.", "The remaining notes are on the crystal's structure and ground state.", "Another structure of this formula, one from OQMD in space group C2/m too but with its atoms arranged differently, lies 16 meV per atom below the crystal."]}, "run_times": {"this_property": ["r²SCAN single point with independent-particle optics (10 atoms, 324 k-points, 171 bands, k·p interpolation between the k-points): 4.5 min on 4 vCPUs (Intel Xeon)."]}}